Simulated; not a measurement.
{"formula": "DyCrO4", "space_group": "I4_122", "property": "orbital make-up of the electronic states", "method": {"name": "r²SCAN+U (U = 1 eV on Cr), with Löwdin's projections of the states", "program": "our DFT code", "known_error": "In our tests on eleven compounds of Cr to Ni, VASP's U, which acts on other orbitals than our DFT code's, gave the d states 1 to 9 points more of the valence edge, in one made the lowest empty state another band's, and moved the d states' centre up by up to 0.4 eV and the anion's p down by up to 0.6 in the five where those were compared, while another choice of orbitals often changes a share by 10 to 60% of itself."}, "notes": ["Our DFT code projects the states on free atoms' orbitals, made orthogonal by Löwdin's method, and our own script averages over energy, so counts and shares are approximate.", "A shell's centre is the mean energy of the middle 80% of its filled states, over all its element's atoms, and its marks are the means around their 10% and 90% points. Its count includes its share of the bonds, so a formally empty shell has one too.", "What a shell has below the lowest energy that is counted, as in the 2s bands of N, O and F, is left out, so its count can be short.", "Energies are from the valence-band top, and states are counted down to −12 eV. A shell may have gaps between its marks, so its centre is a mean and needn't be a level. Weight in a distant band can pull a mark far out, and the centre too.", "The U lowers the filled states of the shell that it acts on and raises the empty ones, so these figures depend on its size.", "The shares of the highest filled and the lowest empty state are means over any states that are degenerate with them. Those within 0.3 eV can differ, since a flatter band nearby can outweigh that state.", "The rest of the states lies in shells that aren't named, such as most elements' outer s, or in no orbital, as between the atoms. Most metals' empty p shells aren't projected on, so their neighbours' counts and shares take in part of that weight.", "The d shell of Dy is wide enough to take in part of the neighbours' states, so its weight in the filled states can be too high.", "The remaining notes are on the crystal's structure and ground state.", "Dy is calculated as trivalent, with its 4f electrons held in the core, so their moment and levels are left out. Its PAW file is pslibrary's, regenerated with an added f projector that was set by agreement with VASP.", "r²SCAN+U can choose the wrong magnetic order, or give one to a crystal that really has none.", "With a U, an order of the d orbitals can distort a crystal far more than it really does."], "caution": "The crystal's structure or ground state is in some doubt; see the notes after the results.", "structure": {"cell": {"a": 7.106, "c": 6.232}, "sites": [["Dy", "4a", 0, 0, 0], ["Cr", "4b", 0, 0, 0.5], ["O", "16g", 0.005, 0.6829, 0.9243]], "relaxed_in": "r²SCAN+U (U = 1 eV on Cr)", "starting_structure": "a measured one from the Crystallography Open Database"}, "values": {"filled_shells": {"Dy 5d": {"electrons_per_atom": 1.1, "centre_eV": -4.68, "lower_mark_eV": -6.1, "upper_mark_eV": -2.8}, "Cr 3d": {"electrons_per_atom": 3.9, "centre_eV": -4.98, "lower_mark_eV": -6.2, "upper_mark_eV": -1.3}, "O 2p": {"electrons_per_atom": 4.8, "centre_eV": -4.08, "lower_mark_eV": -5.9, "upper_mark_eV": -2.5}}, "shares_within_0.3_eV_of_the_valence_band_top_percent": {"Cr 3d": 48, "O 2p": 44, "Dy 5d": 3, "the rest": 5}, "shares_within_0.3_eV_of_the_conduction_band_bottom_percent": {"Cr 3d": 55, "O 2p": 36, "Dy 5d": 5, "the rest": 4}, "shares_of_the_highest_filled_state_percent": {"O 2p": 49, "Cr 3d": 45, "Dy 5d": 2, "the rest": 4}, "shares_of_the_lowest_empty_state_percent": {"Cr 3d": 57, "O 2p": 31, "Dy 5d": 8, "the rest": 3}, "other_spins_edge_below_the_valence_band_top_eV": 2.1, "other_spins_edge_above_the_conduction_band_bottom_eV": 0.65, "top_and_bottom_have_opposite_spins": false}, "ground_state": {"method": "r²SCAN+U", "program": "our DFT code", "energy_above_hull_meV_per_atom": 0, "magnetic_order_without_4f_moments": "ferromagnetic"}, "notes_on_the_results": {"notes": ["The remaining notes are on the crystal's structure and ground state.", "The crystal's structure is within 0.1 Å of space group I4_1/amd.", "The crystal's relaxation began in space group I4_1/amd with 12 atoms in the primitive cell, and didn't keep that symmetry.", "The electrons with a U may settle in several states, and this is the lowest that a search found in this cell.", "In our tests on oxides of tetravalent or pentavalent Cr, so narrow a gap in r²SCAN with a U was typically a quarter of HSE06's. So it may be several times too narrow, though the only one that we could set against measurement was too wide."]}, "run_times": {"this_property": ["Our DFT code, r²SCAN+U single point with density of states (12 atoms, 6×6×6 k-mesh, 12×12×12 k-mesh for the density of states, spin-polarised): 54 s on 16 vCPUs (AMD EPYC)."]}}